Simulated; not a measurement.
{"formula": "Eu(BF4)2", "space_group": "C2/m", "property": "band gap and magnetic moments under pressure", "method": {"name": "r²SCAN, from cells of slightly less and more volume with the shape and atoms relaxed, at 0 K", "program": "dft", "known_error": "In our tests of r²SCAN on nine mostly stiff crystals without moments, the gap's dE/d ln V was on average 1.0 eV from the measured one and its dE/dP 7 meV per GPa, though a soft crystal's error per GPa can be many times that, and those tests say nothing of a magnet's slopes."}, "notes": ["The remaining notes are on the crystal's structure and ground state.", "r²SCAN can make the volume of a compound of divalent Eu 5% too small.", "Going by its formulas, the lowest mixture of competing phases holds more trivalent Eu than the crystal does. r²SCAN binds that ion too weakly, and so puts the crystal too low against that mixture, by up to about 20 meV per atom.", "r²SCAN puts europium's filled 4f states too high, so the real gap may be much wider than r²SCAN's.", "r²SCAN can choose the wrong magnetic order, or give one to a crystal that really has none."], "caution": "Some of these results are doubtful; see the notes after them.", "structure": {"cell": {"a": 11.954, "b": 4.895, "c": 4.647, "beta": 111.43}, "sites": [["Eu", "2a", 0, 0, 0], ["B", "4i", 0.347, 0, 0.3979], ["F", "4i", 0.2227, 0, 0.3151], ["F", "4i", 0.403, 0, 0.7241], ["F", "8j", 0.1165, 0.2658, 0.716]], "relaxed_in": "r²SCAN", "starting_structure": "a calculated one, made by putting other elements into a structure from the Materials Project or the Crystallography Open Database and relaxing it with the learned potential PET-OMat"}, "values": {"gap_slope_with_pressure_meV_per_GPa": -13.0, "gap_slope_with_log_volume_eV": 0.63, "least_direct_gap_slope_with_log_volume_eV": 0.53, "log_moment_slope_with_log_volume": 0.0, "hydrostatic_bulk_modulus_GPa": 48.9}, "ground_state": {"method": "r²SCAN", "program": "dft", "energy_above_hull_meV_per_atom": 0, "band_gap_eV": 2.22, "magnetic_order": "ferromagnetic", "kind_of_order_is_decided_in_this_method": false}, "notes_on_the_results": {"notes": ["With 2% less and more volume (steps of 0.02 in ln V), and the shape and atoms relaxed, in the same magnetic order, the pressure changes by +1.04 and −0.91 GPa, which is a bulk modulus of 48.9 GPa. Each 1% of volume changes a by 0.12%, b by 0.31% and c by 0.51%, and the angles too.", "The r²SCAN gap changes by −14 meV when squeezed and by +11 meV when stretched, so dE/d ln V is 0.63 eV and dE/dP is −13.0 meV per GPa.", "The least direct gap changes by −11 meV when squeezed and by +10 meV when stretched, so its dE/d ln V is 0.53 eV and its dE/dP is −10.8 meV per GPa.", "The integral of the spin density's size, which is 0.64 μB per atom, changes by 0.00% when squeezed and by 0.00% when stretched, so d ln m/d ln V is 0.00. The net moment doesn't change.", "A slope of under 1 eV in the volume is within the method's error, so even its sign is unsure.", "The remaining notes are on the crystal's structure and ground state.", "The magnetic order is undecided, since the lowest states are too close to rank with confidence.", "The gap depends on the order: in r²SCAN and on the same k-points, another state, with opposed spins and no net moment, has a gap that is 0.14 eV wider."]}, "run_times": {"this_property": ["r²SCAN relaxation in a fixed cell, 7 runs (11 atoms, 336 k-points, spin-polarised): from 14 s (1 step) to 34 s (4 steps) on 16 vCPUs (Intel Xeon), summing to 2.8 min.", "r²SCAN single point with band energies, 3 runs (11 atoms, 336 k-points, spin-polarised): from 10 s (bands at 63 k-points) to 19 s (bands at 80 k-points) on 16 vCPUs (Intel Xeon), summing to 43 s.", "Together these used 55 vCPU-minutes."]}}